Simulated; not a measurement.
{"formula": "Cu2MgS2", "space_group": "P-3m1", "property": "band gap under pressure", "method": {"name": "r²SCAN, from cells of slightly less and more volume with the shape and atoms relaxed, at 0 K", "program": "dft", "known_error": "In our tests of r²SCAN on nine mostly stiff crystals without moments, the gap's dE/d ln V was on average 1.0 eV from the measured one and its dE/dP 7 meV per GPa, though a soft crystal's error per GPa can be many times that."}, "notes": ["The remaining notes are on the crystal's structure and ground state.", "r²SCAN puts Cu's and Ag's filled d levels too high, so such a compound's gap is typically 0.6 to 1.1 eV too narrow, and can close."], "caution": "Some of these results are doubtful; see the notes after them.", "values": {"gap_slope_with_pressure_meV_per_GPa": 49.8, "gap_slope_with_log_volume_eV": -4.53, "least_direct_gap_slope_with_log_volume_eV": null, "hydrostatic_bulk_modulus_GPa": 90.9}, "structure": {"cell": {"a": 3.77, "c": 6.277}, "sites": [["Cu", "2d", "1/3", "2/3", 0.3919], ["Mg", "1a", 0, 0, 0], ["S", "2d", "1/3", "2/3", 0.7669]], "relaxed_in": "r²SCAN", "starting_structure": "a calculated one from the Open Quantum Materials Database"}, "ground_state": {"method": "r²SCAN", "program": "dft", "energy_above_hull_meV_per_atom": 61, "band_gap_eV": 1.37, "magnetic_order": "none"}, "notes_on_the_results": {"notes": ["With 2% less and more volume (steps of 0.02 in ln V), and the shape and atoms relaxed, the pressure changes by +1.90 and −1.73 GPa, which is a bulk modulus of 90.9 GPa. Each 1% of volume changes a by 0.34% and c by 0.32%.", "The r²SCAN gap changes by +91 meV when squeezed and by −90 meV when stretched, so dE/d ln V is −4.53 eV and dE/dP is 49.8 meV per GPa.", "The least direct gap changes by +85 meV when squeezed and by −98 meV when stretched. Those make no single slope. The squeezed side alone gives a dE/d ln V of −4.27 eV and the stretched side −4.90, and neither counts as a result."]}, "run_times": {"this_property": ["r²SCAN relaxation in a fixed cell, 5 runs (5 atoms, 576 k-points): from 7 s (2 steps) to 18 s (4 steps) on 4 vCPUs (AMD EPYC), summing to 62 s.", "r²SCAN single point with band energies, 3 runs (5 atoms, 144 k-points, bands at 40 k-points): 4 to 11 s each on 4 vCPUs (AMD EPYC), summing to 19 s.", "Together these used 5.4 vCPU-minutes."]}}